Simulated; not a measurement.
{"formula": "CaGa3", "space_group": "P6_3/mmc", "property": "electric field gradients and quadrupole couplings", "method": {"name": "r²SCAN", "program": "dft", "known_error": "In our tests on 74 crystals, 83 quadrupole couplings of various elements lay typically 10% from the measured ones, and within 25% four times in five, though small ones can be far off."}, "notes": ["The gradients are for atoms at rest. Vzz is the tensor's principal value of largest size. A coupling is the size of eQVzz/h, for the isotope's tabulated quadrupole moment Q (Stone, IAEA, INDC(NDS)-0833, 2021)."], "caution": "Some of these results are doubtful; see the notes after them.", "values": {"sites": {"Ca": {"Vzz_1e21_V_per_m2": -0.57, "asymmetry": 0.0, "isotope": "43Ca", "quadrupole_coupling_size_MHz": 0.559, "highest_NQR_line_MHz": 0.12}, "Ga": {"Vzz_1e21_V_per_m2": -1.07, "asymmetry": 0.29, "Vzz_axis": "along c", "isotope": "69Ga", "quadrupole_coupling_size_MHz": 4.43, "highest_NQR_line_MHz": 2.25}}}, "structure": {"cell": {"a": 6.552, "c": 4.435}, "sites": [["Ca", "2c", "1/3", "2/3", 0.25], ["Ga", "6h", 0.8577, 0.7154, 0.25]], "relaxed_in": "r²SCAN", "starting_structure": "a calculated one from the Alexandria database"}, "ground_state": {"method": "r²SCAN", "program": "dft", "energy_above_hull_meV_per_atom": 110, "magnetic_order": "none"}, "notes_on_the_results": {"notes": ["At Ga, a coarser mesh of k-points changes the gradient by 9%.", "By Löwdin's projections, Ga's p orbital along the axis of Vzz holds 0.68 electrons, and the two across it 0.69 each on average. These counts move charge from anions to cations, so they compare only between sites with like neighbours, and to about 0.03 electron. In our tests an imbalance of under 0.2 electron followed the gradient poorly.", "At Ca, a coarser mesh of k-points may change the gradient by up to a quarter, or by 0.04 × 10²¹ V/m² where it is small."]}, "run_times": {"this_property": ["r²SCAN single point with electric field gradients (8 atoms, 3,211 k-points): 10 s on 16 vCPUs (AMD EPYC).", "r²SCAN single point with electric field gradients (8 atoms, 1,400 k-points): 20 s on 4 vCPUs (AMD EPYC).", "r²SCAN single point (8 atoms, 704 k-points): 16 s on 4 vCPUs (AMD EPYC).", "Together these used 5.1 vCPU-minutes."]}}